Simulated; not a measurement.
{"series": "ZrO2 with 4 X on cation sites and 1 cation vacancy, in a cell of 32 formula units, stress-free", "what_changes": "the element X", "about": "These values are gathered from the members' own records, and the series may have further members that aren't given here. A pair of members is compared in the methods that have both. The methods disagree on it if two put it in opposite orders, each by more than any stated margin, and it's otherwise too close to tell if one is within that margin. Signs are counted likewise. A percentage is null where the mean size is within the margin. Agreement between methods doesn't show that they're right.", "quantities": [{"quantity": "the monoclinic (P2₁/c) phase's energy over the polar phase's, in meV per formula unit"}, {"quantity": "the tetragonal (P4₂/nmc) phase's energy over the polar phase's, in meV per formula unit"}, {"quantity": "the polar phase's gap, in eV", "methods_and_checks": ["DFT, from structures that the learned potential PET-MAD proposed. Each semilocal functional has its own relaxations, and any other method is a single point on those of r²SCAN+rVV10. The gap counts a defect's level. The nearest checks against measurements follow. The HSE06 gap, against a film of Hf0.5Zr0.5O2: 6% too high on 1 value (mark 10%). This met our marks."], "agreement": {"margin": 0.03, "all methods": {"on_each_pair's_order": {"agree": 3, "disagree": 0}}, "r²SCAN against r²SCAN+rVV10": {"on_each_pair's_order": {"agree": 3, "disagree": 0}, "mean_difference": 0.0333, "mean_absolute_difference_as_percent_of_the_mean_size": 1.0}, "PBEsol against r²SCAN+rVV10": {"on_each_pair's_order": {"agree": 3, "disagree": 0}, "mean_difference": -0.387, "mean_absolute_difference_as_percent_of_the_mean_size": 12.0}, "LDA against r²SCAN+rVV10": {"on_each_pair's_order": {"agree": 3, "disagree": 0}, "mean_difference": -0.407, "mean_absolute_difference_as_percent_of_the_mean_size": 12.6}, "HSE06 against r²SCAN+rVV10": {"on_each_pair's_order": {"agree": 3, "disagree": 0}, "mean_difference": 1.11, "mean_absolute_difference_as_percent_of_the_mean_size": 34.6}}}, {"quantity": "the barrier to uniform reversal by the tetragonal structure, in meV per formula unit"}, {"quantity": "the barrier to uniform reversal across the cation planes, in meV per formula unit"}, {"quantity": "the barrier on the lowest free path found, in meV per formula unit"}, {"quantity": "the polarisation that reverses by the tetragonal structure, in μC/cm²", "methods_and_checks": ["DFT, from structures that the learned potential PET-MAD proposed. Each semilocal functional has its own relaxations, and any other method is a single point on those of r²SCAN+rVV10. The nearest checks against measurements follow, for r²SCAN+rVV10. The polarisation by the tetragonal route, against spontaneous ones inferred from Y-doped HfO2 films: 12% off on 3 values (mark 20%). This met our marks. That polarisation, against √3 times the remanent one of (111) HfO2 films with Ce, Y or Zr: 2.1 times as large on 5 values (mark 20%); the changes are 46% off; 2 of 2 go the right way. This missed our marks. A remanent value counts only the part of a film that is polar and switches."], "agreement": {"margin": 0.3, "all methods": {"on_each_pair's_order": {"agree": 2, "disagree": 0, "too_close_to_tell": 1}}, "r²SCAN against r²SCAN+rVV10": {"on_each_pair's_order": {"agree": 3, "disagree": 0}, "mean_difference": -3.23, "mean_absolute_difference_as_percent_of_the_mean_size": 6.5}, "PBEsol against r²SCAN+rVV10": {"on_each_pair's_order": {"agree": 2, "disagree": 0, "too_close_to_tell": 1}, "mean_difference": 1.07, "mean_absolute_difference_as_percent_of_the_mean_size": 2.2}, "LDA against r²SCAN+rVV10": {"on_each_pair's_order": {"agree": 2, "disagree": 0, "too_close_to_tell": 1}, "mean_difference": 4.37, "mean_absolute_difference_as_percent_of_the_mean_size": 8.8}}}, {"quantity": "the polarisation that reverses across the cation planes, in μC/cm²", "methods_and_checks": ["DFT, from structures that the learned potential PET-MAD proposed. Each semilocal functional has its own relaxations, and any other method is a single point on those of r²SCAN+rVV10. The nearest checks against measurements follow, for r²SCAN+rVV10. The polarisation by the tetragonal route, against spontaneous ones inferred from Y-doped HfO2 films: 12% off on 3 values (mark 20%). This met our marks. That polarisation, against √3 times the remanent one of (111) HfO2 films with Ce, Y or Zr: 2.1 times as large on 5 values (mark 20%); the changes are 46% off; 2 of 2 go the right way. This missed our marks. A remanent value counts only the part of a film that is polar and switches."], "agreement": {"margin": 0.3, "all methods": {"on_each_pair's_order": {"agree": 2, "disagree": 0, "too_close_to_tell": 1}}, "r²SCAN against r²SCAN+rVV10": {"on_each_pair's_order": {"agree": 3, "disagree": 0}, "mean_difference": 2.1, "mean_absolute_difference_as_percent_of_the_mean_size": 3.0}, "PBEsol against r²SCAN+rVV10": {"on_each_pair's_order": {"agree": 2, "disagree": 0, "too_close_to_tell": 1}, "mean_difference": -0.233, "mean_absolute_difference_as_percent_of_the_mean_size": 0.3}, "LDA against r²SCAN+rVV10": {"on_each_pair's_order": {"agree": 2, "disagree": 0, "too_close_to_tell": 1}, "mean_difference": -1.47, "mean_absolute_difference_as_percent_of_the_mean_size": 2.1}}}]}